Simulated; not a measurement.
{"material": "amorphous Zr₃₇La₃₆Hf₂₇ oxynitride with 30% N", "nominal_atomic_percent": {"Hf": 10.45, "La": 13.94, "N": 18.38, "O": 42.9, "Zr": 14.33}, "how_its_cells_were_made": "The learned potential PET-MAD-S 1.6 cooled 6 melts of about 99 atoms (starting temperature 4300 to 4500 K) at 95 to 99 K/ps, with its pressure corrected to DFT's, to 45% of their starting temperature, and then to 300 K in a few ps. VASP, in r²SCAN+rVV10 without spin, then relaxed each glass's atoms and volume at 0 K. Springs kept the hot anions from pairing. So fast a quench leaves more disorder than a real glass has, and the composition may really crystallise or unmix.", "cell": "Number 1 of 6. One cell's values scatter about the glass's.", "atoms_in_the_cell": {"Hf": 10, "La": 14, "N": 18, "O": 42, "Zr": 14}, "structure": {"method": "A learned potential's quench, last relaxed in r²SCAN+rVV10 by our DFT code.", "cubic_cell_side_angstrom": 11.256, "positions_angstrom": {"Hf": [[6.33, 7.28, 0.44], [9.0, 10.64, 3.96], [10.68, 1.37, 1.08], [7.25, 2.18, 3.72], [6.55, 11.15, 6.43], [8.51, 7.14, 3.34], [4.92, 0.05, 3.05], [3.09, 8.11, 1.88], [7.49, 2.0, 8.72], [9.24, 7.36, 9.43]], "La": [[10.47, 1.33, 6.59], [9.7, 10.8, 9.45], [3.15, 0.25, 7.09], [0.39, 8.98, 6.8], [2.45, 5.25, 7.01], [10.83, 9.03, 1.24], [0.68, 6.58, 3.82], [3.64, 8.33, 5.15], [1.45, 2.18, 9.62], [10.59, 3.34, 4.02], [9.5, 5.0, 0.74], [4.28, 8.15, 8.6], [1.39, 11.04, 3.66], [5.14, 5.24, 3.39]], "N": [[2.37, 8.65, 11.18], [2.91, 3.41, 11.02], [2.61, 6.3, 9.19], [8.46, 9.13, 2.56], [6.45, 1.1, 10.4], [10.57, 5.86, 9.9], [3.37, 3.61, 2.59], [8.15, 3.53, 10.35], [7.25, 3.79, 7.76], [0.37, 0.14, 11.02], [8.61, 6.24, 7.7], [7.07, 0.41, 2.44], [4.25, 0.76, 1.26], [3.3, 0.16, 9.57], [6.66, 3.69, 5.01], [4.27, 9.44, 2.93], [7.87, 6.43, 10.64], [1.3, 8.67, 2.74]], "O": [[3.22, 6.72, 3.46], [0.07, 4.75, 2.34], [3.45, 0.97, 4.14], [5.99, 9.31, 0.15], [8.8, 9.14, 10.83], [0.85, 2.08, 2.42], [1.01, 1.72, 5.19], [9.78, 7.81, 5.06], [9.75, 3.79, 6.39], [5.74, 1.49, 7.49], [4.73, 4.47, 8.44], [4.28, 6.93, 6.8], [11.21, 8.62, 9.67], [8.12, 0.35, 7.63], [6.02, 0.86, 4.78], [9.63, 2.12, 8.72], [9.02, 2.7, 2.03], [10.05, 6.98, 2.06], [5.4, 6.63, 9.95], [1.33, 4.39, 4.84], [7.07, 6.41, 2.15], [7.71, 9.81, 5.43], [1.5, 7.17, 5.95], [10.56, 10.54, 5.21], [5.56, 4.17, 11.07], [3.23, 2.56, 6.73], [0.56, 3.77, 8.17], [0.55, 0.05, 8.1], [7.22, 6.78, 5.09], [6.27, 3.1, 2.13], [0.04, 3.08, 0.07], [9.15, 5.24, 4.09], [2.32, 9.21, 8.14], [1.97, 5.85, 0.6], [8.89, 1.38, 4.6], [9.2, 8.94, 7.92], [2.14, 10.05, 5.59], [4.52, 6.57, 1.07], [8.89, 0.63, 0.26], [10.42, 11.1, 2.5], [4.08, 4.36, 5.32], [5.08, 9.93, 6.89]], "Zr": [[6.73, 4.96, 9.49], [1.71, 10.11, 9.93], [7.68, 10.27, 1.04], [9.91, 4.23, 8.49], [2.71, 2.89, 4.63], [1.17, 6.94, 10.33], [7.49, 2.26, 0.56], [4.85, 11.13, 10.83], [1.59, 3.85, 1.4], [8.34, 7.98, 6.37], [4.43, 2.79, 1.04], [5.27, 3.4, 6.81], [8.07, 4.88, 5.91], [3.77, 5.33, 10.62]]}}, "density": {"method": "The volume that VASP's r²SCAN+rVV10 gave after the learned potential's quench.", "known_error": "It was 4% from the measured density (root mean square) in 45 oxide glasses and dense films.", "g_per_cm3": 6.91}, "thermal_conductivity": {"method": "Calculated by the harmonic theory of Allen and Feldman, in r²SCAN+rVV10 without spin, by our plane-wave PAW DFT code. That relaxed the cell's atoms again at its volume, to 0.003 eV/Å, and found its force constants by perturbation theory, at 500 eV and Γ. They were interpolated to 4×4×4 wavevectors, with the long-ranged forces of the Born charges. A mode's diffusivity sums its couplings to the others by the heat flux, and we gave that sum's delta function a Gaussian's standard deviation of 1 meV, which is four spacings of the lower half of the modes. The modes have Bose–Einstein statistics, and the structure is frozen at every temperature. Anharmonicity, the long free paths of sound waves, any electrons' heat and a film's interfaces are left out.", "known_error": "It usually reads low, and it failed its check on films. For about 55 bulk oxide glasses at room temperature, it gave a median 0.8 of the measured value, and 0.65 to 1.1 for eight in ten. About a quarter of those were measured as diffusivities, which we multiplied by our own heat capacities. For 19 oxide and nitride films the median was 0.8 too, but that range was 0.5 to 1.6, and it predicted the changes between one laboratory's films no better than assuming none. In–Zn and In–Ga–Zn oxides read 0.45 to 0.75, and no oxide of Hf or Zr could be checked. Other temperatures are nearly unchecked, and the cold values can be much lower still, as Si₃N₄'s was at 100 K.", "at_300_k_w_per_m_k": 0.77, "along_x_y_and_z_at_300_k_w_per_m_k": [0.751, 0.779, 0.778], "by_temperature_w_per_m_k": {"100 K": 0.412, "150 K": 0.553, "200 K": 0.653, "250 K": 0.722, "300 K": 0.77, "400 K": 0.827, "500 K": 0.858, "600 K": 0.876}}, "dielectric_response": {"method": "Perturbation theory in r²SCAN+rVV10 by our DFT code, on a shifted 2×2×2 mesh, with the ions' part from the harmonic modes at Γ. One soft mode can dominate that part in a cell.", "known_error": "These weren't themselves checked against measurements. In 356 oxide cells both constants were a median 2% above those of a method in VASP, whose static constant erred by about 25% against measured oxides. That one was 1.6 to 1.8 times too high for five of nine films with much La or Zr, and only 0.4 to 0.6 of the four highest measured constants, those of Nb₂O₅, SrTa₂O₆, LaLuO₃ and a bismuth borate.", "electronic_dielectric_constant": 5.33, "static_dielectric_constant": 23.0, "mean_born_charges_e": {"Hf": 4.68, "La": 4.25, "N": -3.24, "O": -2.71, "Zr": 4.7}}, "run_times": ["r²SCAN+rVV10 relaxation, perturbation theory with a field and Allen–Feldman sums in our DFT code (98 atoms): 736 s on 16 vCPUs (AMD EPYC)."]}